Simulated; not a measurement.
{"formula": "CuSeF", "space_group": "P2/m", "property": "altermagnetism and spin splitting", "method": {"name": "r²SCAN", "program": "dft", "known_error": "Its classing of a given order agreed with a second analysis for all 137 antiferromagnets in our tests, so it is as sure as the calculated order and structure."}, "notes": ["These values belong to the calculated collinear order, which may well not be the real one, and another order would have others.", "The remaining notes are on the crystal's structure and ground state.", "Without a U, r²SCAN can turn an insulating oxide or halide with moments into a metal."], "caution": "The crystal's structure or ground state is in some doubt; see the notes after the results.", "values": {"is_altermagnet": false, "largest_spin_moment_within_a_sphere_μB": 0.22}, "structure": {"cell": {"a": 4.981, "b": 3.397, "c": 5.677, "beta": 104.9}, "sites": [["Cu", "1a", 0, 0, 0], ["Cu", "1h", 0.5, 0.5, 0.5], ["Se", "2m", 0.2024, 0, 0.6503], ["F", "2n", 0.2501, 0.5, 0.1606]], "relaxed_in": "r²SCAN", "starting_structure": "a calculated one from the Open Quantum Materials Database"}, "ground_state": {"method": "r²SCAN", "program": "dft", "energy_above_hull_meV_per_atom": 91, "magnetic_order": "antiferromagnetic", "kind_of_order_is_decided_in_this_method": false}, "notes_on_the_results": {"notes": ["In the calculated order, spins are opposed in all of the Cu1–Cu1 pairs at 3.40 Å and in all of the Cu2–Cu2 pairs at 3.40 Å. An element's sites are numbered as they come in the structure. The real crystal's pattern can be another.", "It isn't an altermagnet, since a translation takes one spin's atoms to the other's, which makes the two spins' bands the same at every k-point. None of the orders that were searched is one.", "The remaining notes are on the crystal's structure and ground state.", "Another structure of this formula, one from Alexandria in space group C2/m, lies 13 meV per atom below the crystal.", "The magnetic order is undecided, since the lowest states are too close to rank with confidence. DFT often gives a metal weak moments that the real one lacks, so this one's may not be real."]}}